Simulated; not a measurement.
{"formula": "Y6AgTe3Se2", "space_group": "C2/m", "property": "orbital make-up of the electronic states", "method": {"name": "r²SCAN+rVV10, with Löwdin's projections of the states", "program": "our DFT code", "known_error": "In our tests on 61 crystals, our DFT code and VASP agreed within 0.05 eV on a centre and 1 point on a share nine times in ten, but another choice of orbitals often changes a share by 10 to 60% of itself, and typically moves a centre by 0.1 eV, or by 0.3 for an early metal's d and 0.7 for a metal's p."}, "notes": ["Our DFT code projects the states on free atoms' orbitals, made orthogonal by Löwdin's method, and our own script averages over energy, so counts and shares are approximate.", "A shell's centre is the mean energy of the middle 80% of its filled states, over all its element's atoms, and its marks are the means around their 10% and 90% points. Its count includes its share of the bonds, so a formally empty shell has one too.", "Energies are from the Fermi level, and states are counted down to −12 eV, or −17 for Y 4d, Te 5s, Te 5p and Se 4p. A shell may have gaps between its marks, so its centre is a mean and needn't be a level. Weight in a distant band can pull a mark far out, and the centre too.", "Densities of states are of both spins, and are converged to about 5%, except beside narrow peaks and in dips. Those at the Fermi level are averaged over about 0.1 eV, so beside a steep edge they take in its tail.", "The rest of the states lies in shells that aren't named, such as most elements' outer s, or in no orbital, as between the atoms. Most metals' empty p shells aren't projected on, so their neighbours' counts and shares take in part of that weight.", "The d shell of Y is wide enough to take in part of the neighbours' states, so its weight in the filled states and at the Fermi level can be too high.", "These states are calculated without spin–orbit coupling, which would split Se 4p and Te 5p."], "values": {"filled_shells": {"Ag 4d": {"electrons_per_atom": 9.6, "centre_eV": -5.58, "lower_mark_eV": -5.8, "upper_mark_eV": -5.2}, "Y 4d": {"electrons_per_atom": 2.2, "centre_eV": -2.98, "lower_mark_eV": null, "upper_mark_eV": -0.4}, "Te 5s": {"electrons_per_atom": 1.6, "centre_eV": -12.68, "lower_mark_eV": -13.0, "upper_mark_eV": -12.2}, "Te 5p": {"electrons_per_atom": 4.5, "centre_eV": -4.3, "lower_mark_eV": -5.7, "upper_mark_eV": -3.2}, "Se 4p": {"electrons_per_atom": 4.6, "centre_eV": -5.0, "lower_mark_eV": -6.0, "upper_mark_eV": -3.9}}, "states_at_the_fermi_level_per_eV_per_atom": 0.4, "mean_states_per_eV_per_atom_in_ranges_from_the_fermi_level": {"−1.5 to 0 eV": 0.39, "−0.3 to 0 eV": 0.37, "0 to 0.3 eV": 0.42, "0 to 1.5 eV": 0.6}, "shares_at_the_fermi_level_percent": {"Y 4d": 77, "Te 5p": 6, "Se 4p": 2, "Ag 4d": 1, "the rest": 14}, "states_at_the_fermi_level_per_eV_per_atom_of_its_element": {"Ag 4d": 0.049, "Y 4d": 0.62, "Te 5s": 0.006, "Te 5p": 0.097, "Se 4p": 0.05}}, "structure": {"cell": {"a": 7.303, "b": 12.639, "c": 7.384, "beta": 109.25}, "sites": [["Ag", "2a", 0, 0, 0], ["Y", "4i", 0.2541, 0, 0.7726], ["Y", "8j", 0.2394, 0.1649, 0.2255], ["Te", "2d", 0, 0.5, 0.5], ["Te", "4h", 0, 0.1698, 0.5], ["Se", "4g", 0, 0.3345, 0]], "relaxed_in": "r²SCAN+rVV10", "starting_structure": "a calculated one from the Alexandria database"}, "ground_state": {"method": "r²SCAN+rVV10", "program": "our DFT code", "energy_above_hull_meV_per_atom": 24, "magnetic_order": "none"}, "notes_on_the_results": {"notes": ["Part of Y 4d lies far down, among the s bands, which pull its lower mark down to −8.4 eV, so that isn't given as a value.", "Within 1.5 eV of the Fermi level the density of states, per eV and atom and averaged over about 0.1 eV, is highest (0.91) at +1.40 eV. Unaveraged, it is under 0.002, as in a gap or a very light band, from about −2.73 to −1.18 eV."]}, "run_times": {"this_property": ["Our DFT code, r²SCAN+rVV10 single point with density of states (12 atoms, 180 k-points, 1,210-point k-mesh for the density of states): 66 s on 16 vCPUs (AMD EPYC)."]}}